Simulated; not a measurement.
{"material": "amorphous SiO₂/largely crystalline HfO₂ with an oxide layer of 75% Ta and 25% Pm", "family": "dipole layers between amorphous silica and largely crystalline hafnia", "design": {"dopant": "Pm", "codopant": "Ta", "share": 75}, "added_cations_1e14_per_cm2": {"Pm": 1.81, "Ta": 5.44}, "method": "Learned potentials made this structure. NEP89 quenched the two films, and PET-MAD relaxed them, and then, with every mass set to 25 u, melted the middle of the stack at 5000 K, held it at 3200 K for 4.5 ps, cooled it to 1400 K in 9 ps and then to 100 K, and relaxed it. r²SCAN in our DFT code at 500 eV (PAW, Γ point, dipole correction) then relaxed it for up to 12 steps, towards 0.12 eV/Å. Atoms tagged 0 stayed where the potentials put them, and those tagged 2 moved as one body. The undoped stacks' and crystalline oxides' values were calculated beforehand in our DFT code, with the same PAW files. A threshold shift is the vacuum step of a blank, which is the same stack with a layer of HfO₂, less this stack's. The learned potential is poor for open 4f shells, so it melted La in place of Pm, and only the DFT relaxation tells the two apart. There Pm is trivalent, with its 4f electrons held in the core, so their levels are left out of the gap.", "check_against_measurements": "This method missed its check: for six elements, differences between mean shifts were 0.32 V off, where 0.25 was allowed and predicting no change gives 0.44. That supports a large change's direction, and not its size. The other quantities are unchecked. No measured shift was compared for Pm.", "limits": "There is no silicon channel, gate metal or fixed charge, and the layer was put at the interface by hand. The potentials have no explicit long-range electrostatics. PET-MAD's energies favour large dipoles more than r²SCAN's do, so it probably exaggerates differences between layers. The slab's free faces can set its gap. The melt's height is fixed by an assumed volume for each oxide, which the added thickness mostly repeats.", "note": "This is one small glass. Its step scatters from glass to glass by 0.6 to 1.2 V, depending on the layer, so only the mean of many is a prediction. A state's shares are as our DFT code divides it among the atoms, and another division would give other shares.", "caution": "Some of these results are doubtful; see the notes after them.", "zero_of_the_shifts": "The blank only adds HfO₂ to HfO₂, which should shift nothing, yet its vacuum step lies 0.26 ± 0.05 V from that of the stack with no layer, for an unknown cause. So the zero of these shifts is unsure by about that much, and those from the blank were mostly more negative than the measured ones. This layer's mean shift is negative from the blank and positive from the stack with no layer, so the calculation doesn't show which way it moves a threshold.", "threshold_shift_of_all_cells_V": {"mean": -0.23, "standard_error": 0.068, "cells": 128, "mean_from_the_stack_with_no_layer": 0.035}, "r2SCAN": {"vacuum_step_hafnia_less_silica_eV": -3.354, "slab_gap_eV": 1.8, "highest_filled_state_shares": {"Si": 0.03, "O": 0.96, "Hf": 0.0, "Ta": 0.0, "Pm": 0.01}, "lowest_empty_state_shares": {"Si": 0.0, "O": 0.37, "Hf": 0.2, "Ta": 0.43, "Pm": 0.0}, "threshold_shift_V": 1.814, "largest_force_left_eV_per_angstrom": 0.079, "dopants": {"Pm": {"effective_coordination_number": 4.72, "oxygen_bond_angstrom": 2.286, "share_of_its_oxygens_on_Si": 0.75, "share_of_its_oxygens_on_Hf": 0.0}, "Ta": {"effective_coordination_number": 4.84, "oxygen_bond_angstrom": 1.925, "share_of_its_oxygens_on_Si": 0.27, "share_of_its_oxygens_on_Hf": 0.58}}, "Si_O_Si_bridges": 39, "oxygens_on_one_Si": 19, "O_O_bonds": 0}, "structure_from_the_learned_potentials": {"cell_angstrom": [10.5, 10.5, 30.0], "elements": "Si O Si O O O O Si Si Si O Si Si O O O O O Si O O O Si Si O O Si O O Si Si O Si O O O O O Si O O Si O O O O O Si Si O O O O Si Si O O O O O O Si Si O O O O Si O Si O O O Hf Hf O Hf Hf O Hf Hf O O O O O O O O O Hf Hf Hf O O O O O O O Hf Hf Hf Hf O O O O Hf O O O Hf O O Hf O O O O O Hf O O O O O Hf O O O O Hf O Hf Hf Hf Hf O O O O O Hf Ta Pm Ta Ta O Ta O O O O O O O O Pm O O O O O O O O O Ta Ta", "tags": "11111001000011011001110101010110000100111000010100101100000111001011101122211121121121111122211112121112121211111212221211212212111211111211122111111111111111111111111111", "positions_angstrom": [[7.311, 6.978, 10.022], [6.014, 9.296, 13.065], [2.92, 8.078, 14.705], [1.134, 2.794, 11.626], [7.135, 0.57, 9.772], [4.228, 0.771, 6.157], [3.615, 0.023, 8.512], [10.401, 6.593, 10.304], [8.544, 1.323, 6.273], [1.654, 8.799, 6.777], [7.317, 7.693, 6.254], [6.32, 3.353, 6.309], [7.209, 6.0, 12.891], [7.325, 3.743, 9.834], [10.498, 6.438, 8.698], [6.505, 8.335, 10.006], [2.75, 7.521, 13.186], [3.289, 8.769, 6.608], [4.272, 9.977, 7.127], [6.427, 3.107, 14.625], [3.453, 1.518, 12.109], [5.961, 5.666, 14.028], [1.027, 1.058, 5.988], [5.882, 3.476, 9.242], [3.034, 5.487, 8.174], [4.858, 2.585, 10.201], [7.544, 6.204, 6.897], [3.634, 6.976, 10.501], [8.376, 9.32, 8.137], [6.264, 1.805, 18.409], [4.813, 2.401, 11.834], [3.107, 3.1, 7.283], [0.102, 6.146, 7.119], [7.594, 2.522, 5.724], [7.888, 10.376, 5.857], [4.453, 4.459, 15.544], [9.104, 5.886, 6.59], [1.35, 9.315, 8.319], [1.322, 4.045, 10.626], [9.639, 0.427, 10.156], [2.814, 4.649, 10.759], [2.081, 4.222, 7.818], [1.308, 1.248, 7.594], [0.946, 4.78, 6.811], [2.177, 1.953, 5.21], [8.892, 7.108, 10.522], [8.712, 1.345, 7.917], [5.248, 4.151, 14.186], [7.343, 9.203, 6.857], [6.665, 4.953, 6.317], [4.605, 3.728, 12.788], [1.139, 9.95, 5.73], [5.362, 1.763, 17.103], [3.684, 5.561, 9.703], [8.544, 0.18, 9.041], [5.803, 9.532, 7.249], [6.145, 2.661, 7.788], [0.892, 7.412, 6.469], [7.179, 6.339, 8.476], [7.371, 0.427, 18.052], [1.241, 3.614, 9.071], [1.905, 1.339, 11.656], [2.012, 0.276, 8.705], [4.918, 3.121, 5.472], [5.115, 4.926, 9.353], [10.025, 1.533, 5.628], [1.836, 0.869, 10.144], [2.61, 7.849, 11.508], [6.706, 6.206, 11.382], [3.613, 2.255, 5.983], [3.099, 9.333, 11.336], [1.009, 0.494, 12.725], [2.136, 9.385, 22.941], [9.142, 7.714, 24.071], [0.402, 5.277, 22.463], [3.88, 5.663, 20.435], [9.124, 2.37, 21.764], [9.209, 1.631, 17.694], [9.151, 4.288, 22.968], [7.085, 4.713, 18.926], [4.17, 10.158, 19.761], [7.392, 6.469, 24.199], [6.17, 10.167, 15.727], [7.39, 3.55, 21.121], [5.64, 1.322, 23.645], [10.49, 6.914, 17.385], [7.201, 6.167, 20.488], [3.935, 8.412, 20.787], [6.399, 7.802, 16.161], [9.514, 1.766, 19.779], [3.883, 10.486, 23.478], [7.384, 10.486, 23.49], [5.639, 7.722, 24.065], [9.008, 5.379, 18.887], [3.927, 3.35, 21.462], [2.329, 2.244, 19.857], [0.952, 1.666, 17.698], [3.894, 8.908, 24.781], [5.481, 6.065, 18.365], [9.142, 1.318, 23.661], [0.811, 0.758, 19.545], [1.622, 2.991, 16.385], [5.576, 6.023, 16.3], [3.902, 5.28, 22.461], [3.794, 10.238, 17.73], [2.141, 1.322, 23.643], [10.114, 10.216, 18.154], [2.131, 6.815, 22.264], [5.329, 7.143, 20.149], [3.959, 0.765, 21.61], [7.421, 1.063, 21.751], [7.825, 7.315, 13.655], [2.1, 2.444, 21.976], [5.652, 4.294, 22.958], [0.514, 6.065, 20.544], [0.381, 10.484, 23.488], [5.633, 6.814, 22.259], [3.892, 6.467, 24.202], [1.523, 7.939, 15.611], [0.388, 8.904, 24.79], [8.683, 10.194, 13.785], [10.433, 8.903, 16.724], [7.382, 8.907, 24.79], [0.44, 10.311, 15.468], [2.151, 4.292, 22.96], [0.392, 6.463, 24.208], [7.582, 2.797, 18.33], [7.407, 5.278, 22.461], [0.399, 3.414, 21.493], [5.604, 1.189, 19.793], [8.727, 1.87, 15.712], [5.641, 9.387, 22.929], [2.094, 6.359, 16.932], [2.698, 4.453, 17.731], [3.541, 3.868, 19.41], [9.282, 7.053, 20.143], [5.736, 2.254, 21.821], [2.138, 7.717, 24.07], [0.916, 5.0, 16.046], [8.184, 8.078, 18.654], [0.534, 0.9, 21.645], [9.145, 6.811, 22.263], [9.136, 9.381, 22.944], [1.849, 7.83, 20.436], [4.327, 0.419, 16.111], [8.354, 2.218, 10.994], [10.287, 0.871, 14.094], [9.556, 5.235, 16.934], [0.004, 8.585, 20.306], [8.279, 3.307, 14.437], [2.182, 9.85, 19.816], [2.392, 7.269, 18.632], [3.559, 9.538, 14.931], [9.06, 4.855, 15.142], [8.57, 8.984, 16.171], [0.626, 2.442, 14.791], [3.721, 6.983, 15.749], [5.389, 3.456, 19.004], [5.324, 9.991, 10.824], [5.696, 8.838, 18.986], [9.139, 2.236, 13.172], [3.144, 1.821, 15.721], [0.114, 5.083, 10.94], [10.013, 3.527, 17.42], [1.074, 7.476, 11.023], [7.966, 4.555, 12.901], [6.141, 1.601, 12.181], [7.405, 5.18, 16.946], [7.249, 9.079, 14.313], [7.093, 9.063, 17.531]]}, "structure_after_r2SCAN": {"cell_angstrom": [10.5, 10.5, 30.0], "elements": "Si O Si O O O O Si Si Si O Si Si O O O O O Si O O O Si Si O O Si O O Si Si O Si O O O O O Si O O Si O O O O O Si Si O O O O Si Si O O O O O O Si Si O O O O Si O Si O O O Hf Hf O Hf Hf O Hf Hf O O O O O O O O O Hf Hf Hf O O O O O O O Hf Hf Hf Hf O O O O Hf O O O Hf O O Hf O O O O O Hf O O O O O Hf O O O O Hf O Hf Hf Hf Hf O O O O O Hf Ta Pm Ta Ta O Ta O O O O O O O O Pm O O O O O O O O O Ta Ta", "tags": "11111001000011011001110101010110000100111000010100101100000111001011101122211121121121111122211112121112121211111212221211212212111211111211122111111111111111111111111111", "positions_angstrom": [[7.377, 6.919, 10.019], [6.234, 9.07, 12.949], [3.241, 7.853, 14.577], [1.25, 2.8, 11.679], [7.094, 0.514, 9.743], [4.228, 0.771, 6.157], [3.615, 0.023, 8.512], [10.464, 6.58, 10.302], [8.544, 1.323, 6.273], [1.654, 8.799, 6.777], [7.317, 7.693, 6.254], [6.32, 3.353, 6.309], [7.371, 5.77, 12.795], [7.357, 3.649, 9.886], [10.498, 6.438, 8.698], [6.547, 8.252, 10.082], [2.97, 7.371, 13.066], [3.289, 8.769, 6.608], [4.272, 9.977, 7.127], [6.636, 2.891, 14.565], [3.489, 1.417, 12.104], [6.166, 5.417, 13.976], [1.027, 1.058, 5.988], [5.93, 3.426, 9.244], [3.034, 5.487, 8.174], [4.906, 2.517, 10.201], [7.544, 6.204, 6.897], [3.729, 6.957, 10.406], [8.376, 9.32, 8.137], [6.664, 1.512, 18.259], [4.839, 2.266, 11.8], [3.107, 3.1, 7.283], [0.102, 6.146, 7.119], [7.594, 2.522, 5.724], [7.888, 10.376, 5.857], [4.672, 4.232, 15.54], [9.104, 5.886, 6.59], [1.35, 9.315, 8.319], [1.385, 4.039, 10.647], [9.581, 0.45, 10.208], [2.882, 4.645, 10.762], [2.081, 4.222, 7.818], [1.308, 1.248, 7.594], [0.946, 4.78, 6.811], [2.177, 1.953, 5.21], [8.946, 7.073, 10.555], [8.712, 1.345, 7.917], [5.428, 3.908, 14.158], [7.343, 9.203, 6.857], [6.665, 4.953, 6.317], [4.711, 3.574, 12.787], [1.139, 9.95, 5.73], [5.758, 1.48, 16.955], [3.737, 5.522, 9.661], [8.544, 0.18, 9.041], [5.803, 9.532, 7.249], [6.145, 2.661, 7.788], [0.892, 7.412, 6.469], [7.179, 6.339, 8.476], [7.76, 0.123, 17.921], [1.278, 3.614, 9.096], [1.95, 1.322, 11.625], [2.012, 0.276, 8.705], [4.918, 3.121, 5.472], [5.152, 4.86, 9.324], [10.025, 1.533, 5.628], [1.821, 0.882, 10.126], [2.722, 7.802, 11.417], [6.793, 6.041, 11.339], [3.613, 2.255, 5.983], [3.21, 9.29, 11.296], [1.103, 0.345, 12.611], [2.572, 8.968, 22.776], [9.578, 7.296, 23.906], [0.839, 4.86, 22.298], [4.31, 5.271, 20.284], [9.555, 1.952, 21.592], [9.613, 1.315, 17.526], [9.587, 3.87, 22.803], [7.491, 4.408, 18.69], [4.564, 9.805, 19.607], [7.828, 6.052, 24.034], [6.515, 9.888, 15.622], [7.825, 3.111, 21.011], [6.076, 0.904, 23.48], [10.91, 6.594, 17.27], [7.625, 5.759, 20.328], [4.344, 8.036, 20.656], [6.702, 7.554, 16.078], [9.93, 1.41, 19.626], [4.319, 10.069, 23.313], [7.82, 10.068, 23.325], [6.075, 7.305, 23.9], [9.417, 5.035, 18.675], [4.36, 2.944, 21.299], [2.776, 1.816, 19.698], [1.326, 1.326, 17.545], [4.33, 8.491, 24.616], [5.879, 5.751, 18.213], [9.578, 0.9, 23.496], [1.212, 0.372, 19.362], [1.96, 2.694, 16.225], [5.928, 5.772, 16.159], [4.339, 4.863, 22.296], [4.165, 9.983, 17.606], [2.577, 0.904, 23.478], [10.477, 9.87, 18.02], [2.567, 6.398, 22.099], [5.74, 6.785, 19.996], [4.381, 0.362, 21.467], [7.846, 0.617, 21.586], [8.043, 7.031, 13.586], [2.541, 2.017, 21.807], [6.089, 3.877, 22.793], [0.94, 5.656, 20.384], [0.818, 10.066, 23.323], [6.069, 6.397, 22.094], [4.328, 6.05, 24.037], [1.884, 7.679, 15.525], [0.824, 8.486, 24.625], [8.882, 9.944, 13.685], [10.788, 8.593, 16.561], [7.818, 8.489, 24.625], [0.665, 10.03, 15.322], [2.588, 3.874, 22.795], [0.829, 6.046, 24.043], [8.001, 2.482, 18.187], [7.843, 4.861, 22.296], [0.838, 2.993, 21.345], [5.997, 0.876, 19.639], [8.995, 1.611, 15.584], [6.077, 8.969, 22.764], [2.504, 6.043, 16.78], [2.98, 4.12, 17.677], [3.944, 3.484, 19.247], [9.719, 6.666, 19.962], [6.18, 1.856, 21.657], [2.574, 7.3, 23.905], [1.322, 4.712, 15.864], [8.566, 7.746, 18.555], [0.96, 0.479, 21.483], [9.581, 6.393, 22.098], [9.572, 8.964, 22.779], [2.287, 7.447, 20.284], [4.687, 0.168, 15.98], [8.166, 2.037, 11.06], [10.434, 0.644, 14.011], [9.989, 4.929, 16.73], [0.432, 8.189, 20.149], [8.5, 3.105, 14.34], [2.586, 9.46, 19.661], [2.858, 6.898, 18.497], [3.892, 9.302, 14.826], [9.472, 4.594, 14.946], [8.911, 8.622, 16.042], [0.891, 2.165, 14.697], [4.08, 6.752, 15.58], [5.807, 3.15, 18.821], [5.398, 9.881, 10.826], [6.082, 8.509, 18.864], [9.295, 2.025, 13.067], [3.507, 1.573, 15.59], [0.198, 5.093, 10.975], [10.413, 3.208, 17.225], [1.161, 7.468, 10.992], [8.106, 4.312, 12.811], [6.125, 1.395, 12.176], [7.786, 4.876, 16.732], [7.472, 8.814, 14.178], [7.503, 8.76, 17.418]]}, "notes_on_the_results": {"known_limit": "Where our DFT code holds a lanthanide's 4f shell in the core, it uses pslibrary's PAW files with an added f projector. That projector was set by agreement with VASP, so a repeat in VASP isn't wholly independent. "}, "run_times": ["melt and quench of 2 cells with the learned potential PET-MAD, 64 runs (170 atoms): 2,063 to 6,745 s each on 4 vCPUs (AMD EPYC, Intel Xeon).", "r²SCAN relaxation in our DFT code, 128 runs (170 atoms): 132 to 729 s each on 16 vCPUs (AMD EPYC, Intel Xeon).", "HSE06 single point in our DFT code, 4 runs (170 atoms): 686 to 1,830 s each on 16 vCPUs (AMD EPYC, Intel Xeon)."]}